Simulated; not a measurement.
{"formula": "NdCoIn5", "space_group": "P4/mmm", "property": "plasma frequency and Fermi velocity", "method": {"name": "r²SCAN", "program": "Our DFT code and BoltzTraP2 26.3.1", "known_error": "In our tests on 28 metals, its plasma frequencies missed the measured ones by 13% in the median and were mostly too high, most of all in the magnets Fe and FeSn, at 1.7 and 2.6 times the measured."}, "notes": ["BoltzTraP2 interpolated the bands from 1080 irreducible k-points. The sums over the Fermi surface are at 300 K, without spin–orbit coupling. The plasma frequency is Drude's, unscreened. All electrons are taken to have one mean free path λ, which isn't calculated. Correlations that make electrons heavier are left out.", "These are the figures of the magnetic order that is given, and can change much with that order.", "The remaining notes are on the crystal's structure and ground state.", "Nd is calculated as trivalent, with its 4f electrons held in the core, so their moment and levels are left out. Its PAW file is pslibrary's, regenerated with an added f projector that was set by agreement with VASP.", "r²SCAN puts the magnetic metals Cr, Fe and Co too low in energy beside many of their compounds, so one that has been made can seem unstable, most of all where that element is among its competing phases."], "caution": "The crystal's structure or ground state is in some doubt; see the notes after the results.", "values": {"plasma_frequency_eV": 4.15, "rms_fermi_velocity_1e5_m_per_s": 6.98, "resistivity_times_mean_free_path_1e-16_ohm_m2": 20.4, "lowest_plasma_frequency_eV": 3.28, "highest_plasma_frequency_eV": 4.53, "resistivity_times_mean_free_path_along_best_axis_1e-16_ohm_m2": 17.4, "resistivity_times_mean_free_path_along_worst_axis_1e-16_ohm_m2": 31.1}, "structure": {"cell": {"a": 4.584, "c": 7.558}, "sites": [["Nd", "1a", 0, 0, 0], ["Co", "1b", 0, 0, 0.5], ["In", "1c", 0.5, 0.5, 0], ["In", "4i", 0, 0.5, 0.3112]], "relaxed_in": "r²SCAN", "starting_structure": "a calculated one from the Materials Project"}, "ground_state": {"method": "r²SCAN", "program": "our DFT code", "energy_above_hull_meV_per_atom": 4, "magnetic_order_without_4f_moments": "antiferromagnetic", "kind_of_order_is_decided_in_this_method": false}, "notes_on_the_results": {"notes": ["The plasma frequency is 4.53 eV in the ab plane and 3.28 along c, with a root mean square of 4.15. On their own k-mesh, these sums have 0.31 states per eV and atom at the Fermi level.", "The resistivity times λ is 17.4 × 10⁻¹⁶ Ω m² in the ab plane and 31.1 along c, with a harmonic mean of 20.4.", "The remaining notes are on the crystal's structure and ground state.", "The magnetic order is undecided, since the lowest states are too close to rank with confidence. Only some starts reach its moments, and DFT often gives such a metal moments that the real one lacks, so this one's may not be real."]}, "run_times": {"this_property": ["Our DFT code, r²SCAN single point with band energies, 10 runs (14 atoms, 288 k-points, spin-polarised): from 21 s (bands at 32 k-points) to 88 s (bands at 540 k-points) on 16 vCPUs (AMD EPYC), summing to 9.2 min.", "BoltzTraP2, band interpolation and Boltzmann transport, 5 runs (14 atoms, 14 bands): from 8 s (32 irreducible k-points) to 20 s (1,080 irreducible k-points) on 4 vCPUs (AMD EPYC), summing to 56 s.", "Together these used 2.5 vCPU-hours."]}}